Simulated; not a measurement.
{"formula": "Ti4CoNi", "space_group": "F-43m", "property": "electric field gradients and quadrupole couplings", "method": {"name": "r²SCAN", "program": "our DFT code", "known_error": "In our tests on 74 crystals, none a known magnet or with a U, 83 quadrupole couplings lay typically 10% from the measured ones, but small ones can be far off, and in four salts with nearly degenerate d orbitals Fe's Mössbauer splittings were mostly 1.6 to 3 times too large."}, "notes": ["The gradients are for atoms at rest. Vzz is the tensor's principal value of largest size. A coupling is the size of eQVzz/h, for the isotope's tabulated quadrupole moment Q (Stone, IAEA, INDC(NDS)-0833, 2021). A site's number counts its element's sites in the structure's order.", "The gradient at Ni is less sure than the known error says. In our repeats of gradients over 0.3 × 10²¹ V/m² that passed our other checks, our DFT code's and VASP's sizes differed by over a quarter at 17 of 48 sites of Ni and 12 of 44 of Ir, against 4% of all others.", "The gradients are those of the magnetic state, whose order, uneven filling of the orbitals or slight distortion can give a site a gradient or an asymmetry that the structure's symmetry forbids. Where it makes a site's atoms differ, the largest is given. An NQR line leaves out the hyperfine field of that order, which would split it.", "The remaining notes are on the crystal's structure and ground state.", "r²SCAN puts the magnetic metals Cr, Fe and Co too low in energy beside many of their compounds, so one that has been made can seem unstable, most of all where that element is among its competing phases."], "caution": "Some of these results are doubtful; see the notes after them.", "structure": {"cell": {"a": 11.207}, "sites": [["Ti", "16e", 0.1174, 0.1174, 0.1174], ["Ti", "24f", 0.3132, 0, 0], ["Ti", "24g", 0.5633, 0.25, 0.25], ["Co", "16e", 0.9009, 0.9009, 0.9009], ["Ni", "16e", 0.3361, 0.3361, 0.3361]], "relaxed_in": "r²SCAN", "starting_structure": "a calculated one from the Materials Project"}, "values": {"sites": {"Ti1": {"Vzz_1e21_V_per_m2": -0.28, "asymmetry": 0.0, "isotope": "49Ti", "quadrupole_coupling_size_MHz": 1.68, "highest_NQR_line_MHz": 0.361}, "Ti2": {"Vzz_1e21_V_per_m2": -2.0, "asymmetry": 0.96, "isotope": "49Ti", "quadrupole_coupling_size_MHz": 11.9, "highest_NQR_line_MHz": 2.3}, "Ti3": {"Vzz_1e21_V_per_m2": -5.35, "asymmetry": 0.35, "isotope": "49Ti", "quadrupole_coupling_size_MHz": 32.0, "highest_NQR_line_MHz": 6.76}, "Co": {"Vzz_1e21_V_per_m2": 5.22, "asymmetry": 0.0, "Vzz_axis": "along ⟨111⟩", "isotope": "59Co", "quadrupole_coupling_size_MHz": 53.0, "highest_NQR_line_MHz": 11.4}, "Ni": {"Vzz_1e21_V_per_m2": 1.62, "asymmetry": 0.0, "isotope": "61Ni", "quadrupole_coupling_size_MHz": 6.36, "highest_NQR_line_MHz": 3.18}}}, "ground_state": {"method": "r²SCAN", "program": "our DFT code", "energy_above_hull_meV_per_atom": 21, "magnetic_order": "ferrimagnetic", "kind_of_order_is_decided_in_this_method": false}, "notes_on_the_results": {"notes": ["Among the atoms of Co, Vzz lies along 4 different directions.", "By Löwdin's projections, Co's d orbitals hold 7.91 electrons, and dxy + dx²−y² − (dxz + dyz)/2 − dz² is −0.04, with z along the axis of Vzz. These counts move charge from anions to cations, so they compare only between sites with like neighbours, and to about 0.03 electron. A positive imbalance makes Vzz more positive, but uneven p orbitals, which aren't counted, often outweigh it.", "At Ti1, Ti2, Ti3 and Ni, a coarser mesh of k-points may change the gradient by up to a quarter, or by 0.04 × 10²¹ V/m² where it is small.", "Where the asymmetry is near 1, Vzz's sign and axis say little.", "The remaining notes are on the crystal's structure and ground state.", "Another structure of this formula, one from OQMD in space group P4/mmm, lies 13 meV per atom below the crystal.", "The magnetic order is undecided, since the lowest states are too close to rank with confidence. DFT often gives a metal weak moments that the real one lacks, so this one's may not be real."]}, "run_times": {"this_property": ["Our DFT code, r²SCAN single point with electric field gradients, 2 runs (24 atoms, spin-polarised): 96 s (7×7×7 k-mesh) and 2.0 min (8×8×8 k-mesh) on 16 vCPUs (AMD EPYC).", "Our DFT code, r²SCAN single point (24 atoms, 7×7×7 k-mesh, spin-polarised): 79 s on 16 vCPUs (AMD EPYC).", "Together these used 79 vCPU-minutes."]}}